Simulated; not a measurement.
{"formula": "Cu2MnGe", "space_group": "P4/mmm", "property": "electric field gradients and quadrupole couplings", "method": {"name": "r²SCAN", "program": "dft", "known_error": "In our tests on 74 crystals, none a known magnet or with a U, 83 quadrupole couplings lay typically 10% from the measured ones, but small ones can be far off, and in four salts with nearly degenerate d orbitals Fe's Mössbauer splittings were mostly 1.6 to 3 times too large."}, "notes": ["The gradients are for atoms at rest. Vzz is the tensor's principal value of largest size. A coupling is the size of eQVzz/h, for the isotope's tabulated quadrupole moment Q (Stone, IAEA, INDC(NDS)-0833, 2021).", "The gradients are those of the magnetic state, whose order, uneven filling of the orbitals or slight distortion can give a site a gradient or an asymmetry that the structure's symmetry forbids. Where it makes a site's atoms differ, the largest is given. An NQR line leaves out the hyperfine field of that order, which would split it.", "The remaining notes are on the crystal's structure and ground state.", "r²SCAN can give a metal moments that are too large, or that the real one lacks, and can choose the wrong order."], "caution": "Some of these results are doubtful; see the notes after them.", "values": {"sites": {"Cu": {"Vzz_1e21_V_per_m2": -2.42, "asymmetry": 0.2, "Vzz_axis": "at right angles to c", "isotope": "63Cu", "quadrupole_coupling_size_MHz": 12.9, "highest_NQR_line_MHz": 6.48}, "Mn": {"Vzz_1e21_V_per_m2": -1.87, "asymmetry": 0.0, "isotope": "55Mn", "quadrupole_coupling_size_MHz": 14.9, "highest_NQR_line_MHz": 4.48}, "Ge": {"Vzz_1e21_V_per_m2": 7.41, "asymmetry": 0.0, "isotope": "73Ge", "quadrupole_coupling_size_MHz": 35.1, "highest_NQR_line_MHz": 5.85}}}, "structure": {"cell": {"a": 3.695, "c": 3.801}, "sites": [["Cu", "2e", 0, 0.5, 0.5], ["Mn", "1a", 0, 0, 0], ["Ge", "1c", 0.5, 0.5, 0]], "relaxed_in": "r²SCAN", "starting_structure": "a calculated one from the Alexandria database"}, "ground_state": {"method": "r²SCAN", "program": "dft", "energy_above_hull_meV_per_atom": 14, "magnetic_order": "antiferromagnetic"}, "notes_on_the_results": {"notes": ["By Löwdin's projections, Cu's d orbitals hold 9.73 electrons, and dxy + dx²−y² − (dxz + dyz)/2 − dz² is −0.01, with z along the axis of Vzz. These counts move charge from anions to cations, so they compare only between sites with like neighbours, and to about 0.03 electron. A positive imbalance makes Vzz more positive, but uneven p orbitals, which aren't counted, often outweigh it.", "At Mn and Ge, a coarser mesh of k-points may change the gradient by up to a quarter, or by 0.04 × 10²¹ V/m² where it is small."]}, "run_times": {"this_property": ["r²SCAN single point with electric field gradients, 2 runs (8 atoms, spin-polarised): 14 s (1,764 k-points) and 28 s (3,630 k-points) on 16 vCPUs (AMD EPYC).", "r²SCAN single point (8 atoms, 882 k-points, spin-polarised): 29 s on 4 vCPUs (AMD EPYC).", "Together these used 13 vCPU-minutes."]}}